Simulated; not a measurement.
{"formula": "CaMg3GeN4", "space_group": "Cm", "property": "point defect", "of": {"defect": "Ca on Mg's site", "site": ["Mg", "2a", 0.7895, 0, 0.152]}, "method": {"name": "HSE06 supercell at one k-point, with the atoms held where r²SCAN left them after a search in PBEsol, and corrected for its size", "program": "VASP 6.6.1, with our DFT code for the band gap and the permittivities, and pydefect 0.10.1 for the correction"}, "notes": ["An electron that might trap itself beside it wasn't sought.", "The remaining notes are on the crystal's structure and ground state.", "The gap in r²SCAN is typically 20 to 30% too narrow, by our tests."], "caution": "Some of these results are doubtful; see the notes after them.", "values": {"stable_charges": null, "transition_levels": null}, "structure": {"cell": {"a": 11.378, "b": 3.296, "c": 8.249, "beta": 131.99}, "sites": [["Ca", "2a", 0, 0, 0], ["Mg", "2a", 0.1413, 0, 0.7886], ["Mg", "2a", 0.3381, 0, 0.5367], ["Mg", "2a", 0.7895, 0, 0.152], ["Ge", "2a", 0.5856, 0, 0.3785], ["N", "2a", 0.1395, 0, 0.5378], ["N", "2a", 0.3815, 0, 0.1127], ["N", "2a", 0.5566, 0, 0.8377], ["N", "2a", 0.7257, 0, 0.333]], "relaxed_in": "r²SCAN", "starting_structure": "a calculated one, made by putting other elements into a structure from the Materials Project or the Crystallography Open Database and relaxing it with the learned potential PET-OMat"}, "ground_state": {"method": "r²SCAN", "program": "our DFT code", "energy_above_hull_meV_per_atom": 47, "magnetic_order": "none"}, "notes_on_the_results": {"notes": ["Charges from +2 to −2 were calculated, in a supercell of 72 atoms whose images lie 10.6 Å apart. There, at one mean-value k-point, away from Γ, VASP relaxed 17 defect structures with PBEsol, and then, with r²SCAN, the best at each charge that the defect held. A relaxation stops, often at its first step in the second functional, once it is predicted to gain under 4 meV more in the first or 8 meV in the second, and that gain is counted. One that runs out of steps may have up to 50 meV left. The size correction (after Kumagai and Oba) uses a static permittivity of 10.5 to 15.8 by axis. Of three sites it is on the one that is lowest at a charge of 0, by 0.12 and 0.17 eV in PBEsol. Its other charges were started only there, and on another site its levels may differ.", "VASP then ran HSE06 on two of the defect's structures and on the perfect cell, with the atoms held. Those are the states that were stable in r²SCAN or might become so, and the hybrid hasn't tested any other charge. The valence-band top is the perfect cell's highest level, moved by r²SCAN's step from its k-point to the true top, and the gap of 2.3 eV is HSE06's by our DFT code.", "Its levels in HSE06 aren't settled, since the study in r²SCAN, with self-interaction taken out, traps a hole on it, and the hybrid binds it less than that study does, and by under 0.6 eV if at all, on a structure from that study.", "Counting from the valence-band top, the study from r²SCAN's energies, in the same gap, has (+1/0) at 0.33 eV. That study's energy at a charge of +1 isn't plain r²SCAN's, whose self-interaction tends to spread a carrier. The trapped hole's energy is taken from its orbital, as calculated in the same structure without that carrier. Not all of that study's levels are settled.", "These further numbers aren't settled. By HSE06's own states, at +1 and 0, (+1/0) lies 0.17 eV above the valence-band top.", "The remaining notes are on the crystal's structure and ground state.", "The crystal lies 47 meV per atom above another structure of this formula, one built by analogy with a form of CaMg₃SiN₄, in space group I4_1/a."], "on_the_method": {"known_error": "This sort of defect wasn't checked systematically, but donors' levels deeper than 0.1 eV were 0.3 eV from measured ones on average, and anion vacancies' 0.5 eV."}}, "run_times": {"this_property": ["Our DFT code, r²SCAN single point (9 atoms, 81 k-points): 13 s on 4 vCPUs (Intel Xeon).", "Our DFT code, HSE06 single point with band energies (9 atoms, 81 k-points, bands at 2 k-points): 62 s on 16 vCPUs (Intel Xeon).", "Our DFT code, r²SCAN single point with band energies (9 atoms, 192 k-points, bands at 4 k-points): 18 s on 4 vCPUs (Intel Xeon).", "Our DFT code, r²SCAN DFPT Γ-point phonons, permittivity and Born charges with their ground state (9 atoms, 144 k-points, further k-points of its own for the field's response): 4.3 min on 4 vCPUs (Intel Xeon Platinum 8259CL).", "pydefect, finite-size charge corrections, 18 runs: 2 to 3 s each on 4 vCPUs, summing to 39 s.", "Its runs, timed or not, include those on the perfect crystal, and the semilocal search for the defect's structures."]}}